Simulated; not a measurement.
{"formula": "C8H9CoNO6", "space_group": "P-1", "property": "orbital make-up of the electronic states", "method": {"name": "r²SCAN+rVV10, with Löwdin's projections of the states", "program": "our DFT code", "known_error": "In our tests on 61 crystals, our DFT code and VASP agreed within 0.05 eV on a centre and 1 point on a share nine times in ten, but another choice of orbitals often changes a share by 10 to 60% of itself, and typically moves a centre by 0.1 eV, or by 0.3 for an early metal's d and 0.7 for a metal's p."}, "notes": ["Our DFT code projects the states on free atoms' orbitals, made orthogonal by Löwdin's method, and our own script averages over energy, so counts and shares are approximate.", "A shell's centre is the mean energy of the middle 80% of its filled states, over all its element's atoms, and its marks are the means around their 10% and 90% points. Its count includes its share of the bonds, so a formally empty shell has one too.", "What a shell has below the lowest energy that is counted, as in the 2s bands of N, O and F, is left out, so its count can be short.", "Energies are from the valence-band top, and states are counted down to −12 eV. A shell may have gaps between its marks, so its centre is a mean and needn't be a level. Weight in a distant band can pull a mark far out, and the centre too.", "The shares of the highest filled and the lowest empty state are means over any states that are degenerate with them. Those within 0.3 eV can differ, since a flatter band nearby can outweigh that state.", "The rest of the states lies in shells that aren't named, such as most elements' outer s, or in no orbital, as between the atoms. Most metals' empty p shells aren't projected on, so their neighbours' counts and shares take in part of that weight.", "The remaining notes are on the crystal's structure and ground state.", "Without a U, the gap in r²SCAN+rVV10 of a compound with moments on an open d shell can be several times too narrow.", "r²SCAN+rVV10 can choose the wrong magnetic order, or give one to a crystal that really has none."], "structure": {"cell": {"a": 6.436, "b": 7.943, "c": 10.179, "alpha": 113.31, "beta": 101.12, "gamma": 98.96}, "sites": [["N", "2i", 0.1351, 0.4538, 0.2024], ["H", "2i", 0.0149, 0.4071, 0.1046], ["H", "2i", 0.0686, 0.419, 0.2744], ["H", "2i", 0.1002, 0.2792, 0.5818], ["H", "2i", 0.1461, 0.1066, 0.3855], ["H", "2i", 0.1941, 0.8409, 0.8834], ["H", "2i", 0.2403, 0.2414, 0.7078], ["H", "2i", 0.266, 0.3482, 0.9546], ["H", "2i", 0.4027, 0.1249, 0.4352], ["H", "2i", 0.3978, 0.3824, 0.3942], ["Co", "2i", 0.2023, 0.7587, 0.3046], ["C", "2i", 0.2383, 0.7468, 0.6047], ["C", "2i", 0.3094, 0.3691, 0.1761], ["C", "2i", 0.331, 0.7797, 0.8657], ["C", "2i", 0.3788, 0.7721, 0.1108], ["C", "2i", 0.3622, 0.3231, 0.0417], ["C", "2i", 0.3832, 0.733, 0.7316], ["C", "2i", 0.4369, 0.3412, 0.2888], ["C", "2i", 0.4559, 0.7485, 0.9778], ["O", "2i", 0.0413, 0.7428, 0.6009], ["O", "2i", 0.1213, 0.2979, 0.6849], ["O", "2i", 0.1733, 0.7483, 0.0953], ["O", "2i", 0.2553, 0.0464, 0.415], ["O", "2i", 0.3253, 0.7538, 0.5038], ["O", "2i", 0.5051, 0.8034, 0.2341]], "relaxed_in": "r²SCAN+rVV10", "starting_structure": "a measured one from the Crystallography Open Database"}, "values": {"filled_shells": {"N 2p": {"electrons_per_atom": 4.0, "centre_eV": -6.52, "lower_mark_eV": -9.8, "upper_mark_eV": -2.2}, "H 1s": {"electrons_per_atom": 0.5, "centre_eV": -7.62, "lower_mark_eV": -10.0, "upper_mark_eV": -4.6}, "Co 3d": {"electrons_per_atom": 7.2, "centre_eV": -1.73, "lower_mark_eV": -4.9, "upper_mark_eV": 0.0}, "C 2p": {"electrons_per_atom": 2.4, "centre_eV": -5.82, "lower_mark_eV": -9.8, "upper_mark_eV": -2.0}, "O 2p": {"electrons_per_atom": 4.8, "centre_eV": -4.94, "lower_mark_eV": -8.9, "upper_mark_eV": -2.3}}, "shares_within_0.3_eV_of_the_valence_band_top_percent": {"Co 3d": 92, "O 2p": 5, "C 2p": 2, "N 2p": 1, "the rest": 1}, "shares_within_0.3_eV_of_the_conduction_band_bottom_percent": {"Co 3d": 87, "C 2p": 7, "O 2p": 3, "the rest": 2}, "shares_of_the_highest_filled_state_percent": {"Co 3d": 90, "O 2p": 6, "C 2p": 3, "the rest": 1}, "shares_of_the_lowest_empty_state_percent": {"Co 3d": 83, "C 2p": 10, "O 2p": 4, "the rest": 2}}, "ground_state": {"method": "r²SCAN+rVV10", "program": "our DFT code", "energy_above_hull_meV_per_atom": 127, "magnetic_order": "antiferromagnetic"}, "run_times": {"this_property": ["Our DFT code, r²SCAN+rVV10 single point with density of states (50 atoms, 48 k-points, 504-point k-mesh for the density of states, spin-polarised): 24 min on 16 vCPUs (AMD EPYC)."]}}